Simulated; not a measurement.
{"formula": "La3Ir2Pd2Sn4", "space_group": "Immm", "property": "plasma frequency and Fermi velocity", "method": {"name": "r²SCAN", "program": "The DFT code and BoltzTraP2 26.3.1", "known_error": "In our tests on 28 metals, its plasma frequencies missed the measured ones by 13% in the median and were mostly too high, most of all in the magnets Fe and FeSn, at 1.7 and 2.6 times the measured."}, "notes": ["BoltzTraP2 interpolated the bands from 972 irreducible k-points. The sums over the Fermi surface are at 300 K, without spin–orbit coupling. The plasma frequency is Drude's, unscreened. All electrons are taken to have one mean free path λ, which isn't calculated. Correlations that make electrons heavier are left out."], "structure": {"cell": {"a": 4.3, "b": 4.61, "c": 26.842}, "sites": [["La", "2a", 0, 0, 0], ["La", "4j", 0.5, 0, 0.3472], ["Ir", "4i", 0, 0, 0.2521], ["Pd", "4j", 0.5, 0, 0.0989], ["Sn", "4i", 0, 0, 0.4472], ["Sn", "4j", 0.5, 0, 0.1964]], "relaxed_in": "r²SCAN", "starting_structure": "a calculated one from the Open Quantum Materials Database"}, "values": {"plasma_frequency_eV": 2.72, "rms_fermi_velocity_1e5_m_per_s": 3.53, "resistivity_times_mean_free_path_1e-16_ohm_m2": 25.4, "lowest_plasma_frequency_eV": 2.29, "highest_plasma_frequency_eV": 3.28, "resistivity_times_mean_free_path_along_best_axis_1e-16_ohm_m2": 17.2, "resistivity_times_mean_free_path_along_worst_axis_1e-16_ohm_m2": 33.5}, "ground_state": {"method": "r²SCAN", "program": "dft", "energy_above_hull_meV_per_atom": 63, "magnetic_order": "none"}, "notes_on_the_results": {"notes": ["The plasma frequency is 3.28 eV along a, 2.47 along c and 2.29 along b, with a root mean square of 2.72. On their own k-mesh, these sums have 0.55 states per eV and atom at the Fermi level.", "The resistivity times λ is 17.2 × 10⁻¹⁶ Ω m² along a, 33.0 along c and 33.5 along b, with a harmonic mean of 25.4."]}, "run_times": {"this_property": ["r²SCAN single point with band energies, 7 runs (11 atoms, 200 k-points): from 16 s (bands at 67 k-points) to 57 s (bands at 320 k-points) on 16 vCPUs, summing to 3.4 min.", "BoltzTraP2, band interpolation and Boltzmann transport, 4 runs (11 atoms, 8 bands): from 3 s (67 irreducible k-points) to 6 s (972 irreducible k-points) on 4 vCPUs (AMD EPYC), summing to 18 s.", "Together these used 56 vCPU-minutes."]}}